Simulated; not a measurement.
{"formula": "Zr12In3Al", "space_group": "P4/mmm", "property": "optical response and colour of a metal", "method": {"name": "r²SCAN", "program": "dft", "known_error": "In our tests on 21 metals, its reflectance near 633 nm missed the measured one by 4 percentage points in the median, but by 19 to 28 in copper, TiN and AuAl₂, and in an earlier test by 38 in VN."}, "notes": ["The spectrum is that of independent particles, without local fields or spin–orbit coupling. The free electrons' damping isn't calculated, but taken as 0.1 eV. The transitions between bands are smeared by 0.1 eV, and their lifetimes, which would smooth peaks and dips, are left out.", "A reflectance is a flat surface's at normal incidence, and the colour is that of its mirror reflection in daylight. They and ε are means over polarisations. The film is free-standing and has that mean ε, and the sunlight is AM1.5G. The sphere is far smaller than the wavelength, and a value for a range is a mean over photon energy.", "The lowest plasmon is taken as the first energy at which ε₁ rises through zero with an ε₂ under 2, or under 5 if that zero is sharp. The strongest peak of energy loss can lie far higher. Over 8 eV ε₁ often grazes zero, so the plasmon can be many eV wide, and another zero could have counted. Its energy hasn't been tested against measurement."], "values": {"unscreened_plasma_energy_of_free_electrons_eV": 3.38, "least_unscreened_plasma_energy_over_polarisations_eV": 3.24, "polarisation_of_plasmon_and_onset": "none, as they are those of the mean ε", "lowest_plasmon_eV": 15.83, "interband_onset_eV": null, "reflectance_percent": {"450 nm": 54, "550 nm": 57, "633 nm": 55, "650 nm": 55}, "permittivity_at_633_nm": {"ε1": -0.37, "ε2": 21}, "interband_ε2": {"0.5 eV": 68, "0.75 eV": 66, "1 eV": 50, "1.25 eV": 39, "1.5 eV": 29, "2 eV": 22, "3 eV": 15, "5 eV": 5.1}, "plasmonic_quality_−ε1/ε2_at_633_nm": 0.02, "colour_CIELAB": {"L*": 80, "a*": -2, "b*": 1, "C*": 2}, "sunlight_absorbed_by_an_opaque_piece_percent": 38, "daylight_through_a_10_nm_film_percent": 20, "width_of_hyperbolic_range_eV": 0.0, "absorption_of_a_small_sphere_in_water_um2_per_um3": {"400 to 700 nm": 15, "700 to 1350 nm": 4.5}, "mean_interband_ε2_from_800_to_2500_nm": 50}, "structure": {"cell": {"a": 4.445, "c": 17.762}, "sites": [["Zr", "1a", 0, 0, 0], ["Zr", "1b", 0, 0, 0.5], ["Zr", "2g", 0, 0, 0.2524], ["Zr", "4i", 0, 0.5, 0.1262], ["Zr", "4i", 0, 0.5, 0.3796], ["In", "1c", 0.5, 0.5, 0], ["In", "2h", 0.5, 0.5, 0.2524], ["Al", "1d", 0.5, 0.5, 0.5]], "relaxed_in": "r²SCAN", "starting_structure": "a calculated one from the Alexandria database"}, "ground_state": {"method": "r²SCAN", "program": "dft", "energy_above_hull_meV_per_atom": 1, "magnetic_order": "none"}, "notes_on_the_results": {"notes": ["The free electrons' plasma energy is 3.38 eV (3.5 across c and 3.2 along c). The mean ε₁ first rises through zero at 0.60 eV, but with an ε₂ of 68 that is too damped to count as a plasmon. The lowest zero that is sharp, or has little loss, is the plasmon at 15.83 eV.", "Up to 8 eV, the mean ε₂ of the transitions between bands has local peaks of 7.2 at 5.4 eV and 9.9 at 6.8 eV. It is already over 1 at 0.3 eV, the lowest energy that is looked at, so no onset is given. A clear window, in which it stays under 1 just above the plasmon, is looked for only where the plasmon lies under 5 eV.", "Between 0.5 and 5 eV, a small sphere of it in water absorbs with its most prominent peak at 4.92 eV, where its cross-section for each volume is 100 μm² per μm³ and ε is −2.7 + 5.1i. The sphere's plasmon needs ε₁ near −3.5 and a small ε₂."]}, "run_times": {"this_property": ["r²SCAN single point with independent-particle optics (16 atoms, 196 k-points, 98-point k-mesh for the optics, 254 bands, k·p interpolation between the k-points): 3.4 min on 4 vCPUs (AMD EPYC)."]}}